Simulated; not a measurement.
{"formula": "V2W2Mo5", "space_group": "P-1", "property": "electric field gradients and quadrupole couplings", "method": {"name": "r²SCAN", "program": "dft", "known_error": "In our tests on 74 crystals, 83 quadrupole couplings of various elements lay typically 10% from the measured ones, and within 25% four times in five, though small ones can be far off."}, "notes": ["The gradients are for atoms at rest. Vzz is the tensor's principal value of largest size. A coupling is the size of eQVzz/h, for the isotope's tabulated quadrupole moment Q (Stone, IAEA, INDC(NDS)-0833, 2021). A site's number counts its element's sites in the structure's order.", "Spin–orbit coupling is left out, which can move the gradients at and beside W. In our tests it moved some heavy elements' by next to nothing, and Bi's in Bi₂Se₃ by over half.", "We haven't compared a gradient at W with measurement, so the known error doesn't cover it."], "caution": "Some of these results are doubtful; see the notes after them.", "structure": {"cell": {"a": 2.716, "b": 6.764, "c": 7.637, "alpha": 100.83, "beta": 90.18, "gamma": 97.67}, "sites": [["V", "2i", 0.3274, 0.9997, 0.6645], ["W", "2i", 0.2239, 0.6691, 0.1132], ["Mo", "1a", 0, 0, 0], ["Mo", "2i", 0.1098, 0.3265, 0.5541], ["Mo", "2i", 0.4439, 0.3308, 0.2241]], "relaxed_in": "r²SCAN", "starting_structure": "a calculated one from the Alexandria database"}, "values": {"sites": {"V": {"Vzz_1e21_V_per_m2": -0.51, "asymmetry": 0.08, "Vzz_axis": "at 18° to its shortest bond (to Mo)", "isotope": "51V", "quadrupole_coupling_size_MHz": 0.637, "highest_NQR_line_MHz": 0.136}, "W": {"Vzz_1e21_V_per_m2": -3.4, "asymmetry": 0.73}, "Mo1": {"Vzz_1e21_V_per_m2": -1.27, "asymmetry": 0.44, "isotope": "95Mo", "quadrupole_coupling_size_MHz": 0.675, "highest_NQR_line_MHz": 0.195}, "Mo2": {"Vzz_1e21_V_per_m2": 0.97, "asymmetry": 0.52, "isotope": "95Mo", "quadrupole_coupling_size_MHz": 0.514, "highest_NQR_line_MHz": 0.147}, "Mo3": {"Vzz_1e21_V_per_m2": -0.81, "asymmetry": 0.55, "isotope": "95Mo", "quadrupole_coupling_size_MHz": 0.429, "highest_NQR_line_MHz": 0.122}}}, "ground_state": {"method": "r²SCAN", "program": "dft", "energy_above_hull_meV_per_atom": 30, "magnetic_order": "none"}, "notes_on_the_results": {"notes": ["By Löwdin's projections, V's d orbitals hold 3.89 electrons, and dxy + dx²−y² − (dxz + dyz)/2 − dz² is −0.01, with z along the axis of Vzz. These counts move charge from anions to cations, so they compare only between sites with like neighbours, and to about 0.03 electron. A positive imbalance makes Vzz more positive, but uneven p orbitals, which aren't counted, often outweigh it.", "At W, Mo1, Mo2 and Mo3, a coarser mesh of k-points may change the gradient by up to a quarter, or by 0.04 × 10²¹ V/m² where it is small."]}, "run_times": {"this_property": ["r²SCAN single point with electric field gradients, 2 runs (9 atoms): 40 s (1,512 k-points) and 76 s (3,200 k-points) on 16 vCPUs (AMD EPYC).", "r²SCAN single point (9 atoms, 720 k-points): 25 s on 16 vCPUs (AMD EPYC).", "Together these used 38 vCPU-minutes."]}}